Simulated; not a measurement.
{"formula": "Ba3Bi2RuO9", "space_group": "P-3c1", "property": "band gap", "method": {"name": "HSE06, without phonons or spin–orbit coupling", "program": "dft", "known_error": "In our tests HSE06 left no gap in two magnets that are measured to have one of about 1 eV or more."}, "notes": ["The calculation keeps the crystal's symmetry, so it could miss a gap that needs orbitals or charges to order, or atoms to pair.", "Spin–orbit coupling, which is left out, can open a gap in a partly filled 4d or 5d shell.", "The remaining notes are on the crystal's structure and ground state.", "A non-collinear magnetic order, of which none was calculated, may be lower.", "Without a U, r²SCAN can turn an insulating oxide or halide with moments into a metal.", "The magnetic orders were compared without spin–orbit coupling, which is strong on Ru, and can change which is lowest.", "r²SCAN can give a metal moments that are too large, or that the real one lacks, and can choose the wrong order."], "structure": {"cell": {"a": 6.08, "c": 14.704}, "sites": [["Ba", "2a", 0, 0, 0.25], ["Ba", "4d", "1/3", "2/3", 0.0805], ["Bi", "4d", "1/3", "2/3", 0.3362], ["Ru", "2b", 0, 0, 0], ["O", "6f", 0.4565, 0, 0.25], ["O", "12g", 0.1011, 0.303, 0.9237]], "relaxed_in": "r²SCAN", "starting_structure": "a calculated one from the Open Quantum Materials Database"}, "values": {"band_gap_eV": 0.0}, "ground_state": {"method": "r²SCAN", "program": "dft", "energy_above_hull_meV_per_atom": 20, "band_gap_eV": 0.0, "band_gap_with_spin_orbit_eV": 0.0, "magnetic_order": "antiferromagnetic"}, "notes_on_the_results": {"notes": ["The remaining notes are on the crystal's structure and ground state.", "Another structure of this formula, one from the Materials Project in space group P-1, lies 18 meV per atom below the crystal."]}, "run_times": {"this_property": ["HSE06 single point with band energies, 2 runs (60 atoms, 6 k-points, bands at 10 k-points, spin-polarised): 3.1 to 3.7 min each on 32 vCPUs (AMD EPYC).", "PBEsol+U single point, 4 runs (60 atoms, 4 k-points, spin-polarised): 19 to 30 s each on 4 vCPUs (AMD EPYC), summing to 1.7 min.", "PBEsol+U search for the lowest filling of the orbitals (60 atoms, 4 k-points, spin-polarised, light settings): 2.0 min on 4 vCPUs (AMD EPYC).", "Together these used 3.9 vCPU-hours."]}}